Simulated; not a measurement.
{"series": "The ions of FeO(OH)ₙ, in the gas", "what_changes": "the number of OH ligands, n", "about": "These values are gathered from the members' own records, and the series may have further members that aren't given here. A pair of members is compared in the methods that have both. The methods disagree on it if two put it in opposite orders, each by more than any stated margin, and it's otherwise too close to tell if one is within that margin. Signs are counted likewise. A percentage is null where the mean size is within the margin. Agreement between methods doesn't show that they're right.", "quantities": [{"quantity": "the vertical ionisation energy, in eV", "methods_and_checks": ["Single points in PySCF, in a triple-zeta basis with diffuse functions (quadruple zeta for CCSD(T)), on ωB97X-D3(BJ) structures, with a shared spin–orbit shift and, unless the value is vertical, zero-point energy. A member may never have been made. The check that follows covers only the members that are marked as within it. On 24 measured vertical ionisation energies of transition metals' compounds (d⁰ and d¹⁰ halides and oxides, metallocenes and two carbonyls), ωB97M-V is off by a mean of 0.22 eV (2.3%), which passes the limit of 5% that was set beforehand, as do its trends."], "members": [{"member": "FeO", "note": "It's within the check. The double hybrid lies 0.75 eV outside the other functionals' range for this value. Either side may be wrong, as where one determinant describes a species badly.", "ωB97M-V": 8.67, "PBE0-D3(BJ)": 8.63, "r²SCAN-D4": 8.7, "B2GP-PLYP-D3(BJ)": 7.88, "CCSD(T)": 8.48}, {"member": "FeO(OH)", "note": "In ωB97M-V, FeO(OH)⁺ at the neutral's structure is a mixture of spins (⟨S²⟩ is 6.74, against 6.00 for a pure quintet), and no energy is corrected for that. The quartet of FeO(OH) lies too close to its sextet to be sure of its spin.", "ωB97M-V": 10.27, "PBE0-D3(BJ)": 10.17, "r²SCAN-D4": 10.07, "B2GP-PLYP-D3(BJ)": 10.64, "CCSD(T)": 10.44}, {"member": "FeO(OH)2", "note": "In ωB97M-V, FeO(OH)2⁺ at the neutral's structure is a mixture of spins (⟨S²⟩ is 4.41, against 3.75 for a pure quartet), and no energy is corrected for that. In the reference determinant of B2GP-PLYP-D3(BJ), FeO(OH)2 is a mixture of spins (⟨S²⟩ is 6.60, against 6.00 for a pure quintet), which makes B2GP-PLYP-D3(BJ) less sure.", "ωB97M-V": 10.46, "PBE0-D3(BJ)": 10.29, "r²SCAN-D4": 9.99, "B2GP-PLYP-D3(BJ)": 10.09, "CCSD(T)": 10.38}], "agreement": {"margin": 0.05, "all methods": {"on_each_member's_sign": {"agree": 3, "disagree": 0}, "on_each_pair's_order": {"agree": 2, "disagree": 1}}, "PBE0-D3(BJ) against ωB97M-V": {"on_each_member's_sign": {"agree": 3, "disagree": 0}, "on_each_pair's_order": {"agree": 3, "disagree": 0}, "mean_difference": -0.103, "mean_absolute_difference_as_percent_of_the_mean_size": 1.1, "mean_absolute_difference_in_changes_between_members_as_percent_of_their_mean_size": 7.3}, "r²SCAN-D4 against ωB97M-V": {"on_each_member's_sign": {"agree": 3, "disagree": 0}, "on_each_pair's_order": {"agree": 2, "disagree": 1}, "mean_difference": -0.213, "mean_absolute_difference_as_percent_of_the_mean_size": 2.4, "mean_absolute_difference_in_changes_between_members_as_percent_of_their_mean_size": 27.9}, "B2GP-PLYP-D3(BJ) against ωB97M-V": {"on_each_member's_sign": {"agree": 3, "disagree": 0}, "on_each_pair's_order": {"agree": 2, "disagree": 1}, "mean_difference": -0.263, "mean_absolute_difference_as_percent_of_the_mean_size": 5.2, "mean_absolute_difference_in_changes_between_members_as_percent_of_their_mean_size": 64.8}, "CCSD(T) against ωB97M-V": {"on_each_member's_sign": {"agree": 3, "disagree": 0}, "on_each_pair's_order": {"agree": 2, "disagree": 1}, "mean_difference": -0.0333, "mean_absolute_difference_as_percent_of_the_mean_size": 1.5, "mean_absolute_difference_in_changes_between_members_as_percent_of_their_mean_size": 20.1}}}, {"quantity": "the adiabatic ionisation energy, in eV", "methods_and_checks": ["Single points in PySCF, in a triple-zeta basis with diffuse functions (quadruple zeta for CCSD(T)), on ωB97X-D3(BJ) structures, with a shared spin–orbit shift and, unless the value is vertical, zero-point energy. A member may never have been made. Each ion has the lowest form that any start reached. Other isomers weren't searched for, and may lie lower. The check that follows covers only the members that are marked as within it. On 23 measured adiabatic ionisation energies of transition metals' compounds (small oxides, carbonyls, Cp compounds and three monofluorides), ωB97M-V is off by a mean of 0.22 eV (2.9%), which passes the limit of 5% that was set beforehand, as do its trends."], "members": [{"member": "FeO", "note": "It's within the check. The double hybrid lies 0.73 eV outside the other functionals' range for this value. Either side may be wrong, as where one determinant describes a species badly.", "ωB97M-V": 8.66, "PBE0-D3(BJ)": 8.63, "r²SCAN-D4": 8.7, "B2GP-PLYP-D3(BJ)": 7.89, "CCSD(T)": 8.47}, {"member": "FeO(OH)", "note": "The double hybrid lies 0.81 eV outside the other functionals' range for this value. Either side may be wrong, as where one determinant describes a species badly. The quartet of FeO(OH) lies too close to its sextet to be sure of its spin. Its own record has more doubts.", "ωB97M-V": 9.76, "PBE0-D3(BJ)": 9.67, "r²SCAN-D4": 9.18, "B2GP-PLYP-D3(BJ)": 10.58, "CCSD(T)": 9.68}, {"member": "FeO(OH)2", "note": "The methods disagree on the spin of FeO(OH)2⁺: the sextet is lower in B2GP-PLYP-D3(BJ), by up to 0.30 eV. The relaxed FeO(OH)2⁺ is taken as the quartet in every method. In the reference determinant of B2GP-PLYP-D3(BJ), FeO(OH)2 is a mixture of spins (⟨S²⟩ is 6.60, against 6.00 for a pure quintet), which makes B2GP-PLYP-D3(BJ) less sure. Its own record has more doubts.", "ωB97M-V": 10.19, "PBE0-D3(BJ)": 10.04, "r²SCAN-D4": 9.74, "B2GP-PLYP-D3(BJ)": 9.8, "CCSD(T)": 10.11}], "agreement": {"margin": 0.05, "all methods": {"on_each_member's_sign": {"agree": 3, "disagree": 0}, "on_each_pair's_order": {"agree": 2, "disagree": 1}}, "PBE0-D3(BJ) against ωB97M-V": {"on_each_member's_sign": {"agree": 3, "disagree": 0}, "on_each_pair's_order": {"agree": 3, "disagree": 0}, "mean_difference": -0.09, "mean_absolute_difference_as_percent_of_the_mean_size": 0.9, "mean_absolute_difference_in_changes_between_members_as_percent_of_their_mean_size": 7.8}, "r²SCAN-D4 against ωB97M-V": {"on_each_member's_sign": {"agree": 3, "disagree": 0}, "on_each_pair's_order": {"agree": 3, "disagree": 0}, "mean_difference": -0.33, "mean_absolute_difference_as_percent_of_the_mean_size": 3.7, "mean_absolute_difference_in_changes_between_members_as_percent_of_their_mean_size": 40.5}, "B2GP-PLYP-D3(BJ) against ωB97M-V": {"on_each_member's_sign": {"agree": 3, "disagree": 0}, "on_each_pair's_order": {"agree": 2, "disagree": 1}, "mean_difference": -0.113, "mean_absolute_difference_as_percent_of_the_mean_size": 6.9, "mean_absolute_difference_in_changes_between_members_as_percent_of_their_mean_size": 103.9}, "CCSD(T) against ωB97M-V": {"on_each_member's_sign": {"agree": 3, "disagree": 0}, "on_each_pair's_order": {"agree": 3, "disagree": 0}, "mean_difference": -0.117, "mean_absolute_difference_as_percent_of_the_mean_size": 1.2, "mean_absolute_difference_in_changes_between_members_as_percent_of_their_mean_size": 7.2}}}, {"quantity": "the adiabatic electron affinity, in eV", "methods_and_checks": ["Single points in PySCF, in a triple-zeta basis with diffuse functions (quadruple zeta for CCSD(T)), on ωB97X-D3(BJ) structures, with a shared spin–orbit shift and, unless the value is vertical, zero-point energy. A member may never have been made. Each ion has the lowest form that any start reached. Other isomers weren't searched for, and may lie lower. The check that follows covers only the members that are marked as within it. On 36 measured adiabatic electron affinities of transition metals' compounds (mostly oxides and carbonyls, with only two halides), ωB97M-V is off by a mean of 0.20 eV (9.8%), which passes the limit of 12% that was set beforehand, as do its trends."], "members": [{"member": "FeO", "note": "It's within the check. In ωB97M-V, FeO⁻ is a mixture of spins (⟨S²⟩ is 4.30, against 3.75 for a pure quartet), and no energy is corrected for that.", "ωB97M-V": 1.58, "PBE0-D3(BJ)": 1.38, "r²SCAN-D4": 1.38, "B2GP-PLYP-D3(BJ)": 1.89, "CCSD(T)": 1.51}, {"member": "FeO(OH)", "note": "The quartet of FeO(OH) lies too close to its sextet to be sure of its spin.", "ωB97M-V": 2.21, "PBE0-D3(BJ)": 1.98, "r²SCAN-D4": 1.93, "B2GP-PLYP-D3(BJ)": 2.02, "CCSD(T)": 1.9}, {"member": "FeO(OH)2", "note": "The double hybrid lies 0.80 eV outside the other functionals' range for this value. Either side may be wrong, as where one determinant describes a species badly. In the reference determinant of B2GP-PLYP-D3(BJ), FeO(OH)2 is a mixture of spins (⟨S²⟩ is 6.60, against 6.00 for a pure quintet), which makes B2GP-PLYP-D3(BJ) less sure.", "ωB97M-V": 2.85, "PBE0-D3(BJ)": 2.59, "r²SCAN-D4": 2.09, "B2GP-PLYP-D3(BJ)": 3.65, "CCSD(T)": 2.74}], "agreement": {"margin": 0.05, "all methods": {"on_each_member's_sign": {"agree": 3, "disagree": 0}, "on_each_pair's_order": {"agree": 3, "disagree": 0}}, "PBE0-D3(BJ) against ωB97M-V": {"on_each_member's_sign": {"agree": 3, "disagree": 0}, "on_each_pair's_order": {"agree": 3, "disagree": 0}, "mean_difference": -0.23, "mean_absolute_difference_as_percent_of_the_mean_size": 10.4, "mean_absolute_difference_in_changes_between_members_as_percent_of_their_mean_size": 4.7}, "r²SCAN-D4 against ωB97M-V": {"on_each_member's_sign": {"agree": 3, "disagree": 0}, "on_each_pair's_order": {"agree": 3, "disagree": 0}, "mean_difference": -0.413, "mean_absolute_difference_as_percent_of_the_mean_size": 18.7, "mean_absolute_difference_in_changes_between_members_as_percent_of_their_mean_size": 44.1}, "B2GP-PLYP-D3(BJ) against ωB97M-V": {"on_each_member's_sign": {"agree": 3, "disagree": 0}, "on_each_pair's_order": {"agree": 3, "disagree": 0}, "mean_difference": 0.307, "mean_absolute_difference_as_percent_of_the_mean_size": 19.6, "mean_absolute_difference_in_changes_between_members_as_percent_of_their_mean_size": 78.0}, "CCSD(T) against ωB97M-V": {"on_each_member's_sign": {"agree": 3, "disagree": 0}, "on_each_pair's_order": {"agree": 3, "disagree": 0}, "mean_difference": -0.163, "mean_absolute_difference_as_percent_of_the_mean_size": 7.4, "mean_absolute_difference_in_changes_between_members_as_percent_of_their_mean_size": 18.9}}}, {"quantity": "the peak of the total cross section for ionisation by electrons, in Å²", "methods_and_checks": ["The binary-encounter-Bethe (BEB) model, on PySCF's Hartree–Fock orbitals with its threshold moved to DFT's ionisation energy, or on G₀W₀'s levels from ωB97X-D3(BJ). Both have core potentials beyond Ne. On 1 measured peak cross section of a transition metal's compound, BEB on Hartree–Fock's levels is off by 0.30 Å² (2.0%), but that is too few to judge."], "members": [{"member": "FeO", "note": "Hartree–Fock's electronic state is only partly like DFT's, so the sum on its levels is rougher than usual.", "BEB on Hartree–Fock's levels": 4.81, "BEB on G₀W₀'s levels": 6.36}, {"member": "FeO(OH)", "note": "The quartet of FeO(OH) lies too close to its sextet to be sure of its spin.", "BEB on Hartree–Fock's levels": 6.25, "BEB on G₀W₀'s levels": 7.41}, {"member": "FeO(OH)2", "note": "In the reference determinant of B2GP-PLYP-D3(BJ), FeO(OH)2 is a mixture of spins (⟨S²⟩ is 6.60, against 6.00 for a pure quintet), which makes B2GP-PLYP-D3(BJ) less sure.", "BEB on Hartree–Fock's levels": 7.54, "BEB on G₀W₀'s levels": 9.13}], "agreement": {"BEB on G₀W₀'s levels against BEB on Hartree–Fock's levels": {"on_each_member's_sign": {"agree": 3, "disagree": 0}, "on_each_pair's_order": {"agree": 3, "disagree": 0}, "mean_difference": 1.43, "mean_absolute_difference_as_percent_of_the_mean_size": 23.1, "mean_absolute_difference_in_changes_between_members_as_percent_of_their_mean_size": 15.8}}}, {"quantity": "the mean static electronic polarisability, in Å³", "methods_and_checks": ["ωB97M-V without its VV10 term, in PySCF, with all electrons in x2c-TZVPPall and diffuse functions. The polarisability is the electronic part alone, from the dipole in small static fields. The check that follows covers only the members that are marked as within it. On 16 measured polarisabilities (of hydrides, halides, three metallocenes and OsO4), ωB97M-V is off by a mean of 0.31 Å³ (3.6%), which passes the limit of 6% that was set beforehand, as do its trends."], "members": [{"member": "FeO", "ωB97M-V": 5.92}, {"member": "FeO(OH)", "note": "The quartet of FeO(OH) lies too close to its sextet to be sure of its spin.", "ωB97M-V": 5.84}, {"member": "FeO(OH)2", "note": "In the reference determinant of B2GP-PLYP-D3(BJ), FeO(OH)2 is a mixture of spins (⟨S²⟩ is 6.60, against 6.00 for a pure quintet), which makes B2GP-PLYP-D3(BJ) less sure.", "ωB97M-V": 6.7}]}]}